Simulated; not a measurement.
{"formula": "SrHoIO6", "space_group": "P-31c", "property": "refractive index and optical absorption", "method": {"name": "r²SCAN by independent particles, moved to HSE06's gap, without excitons, local fields, phonons or spin–orbit coupling", "program": "our DFT code", "known_error": "We have no test with 4f electrons held in the core, and in our tests on 54 other crystals with direct gaps over 1.2 eV, it missed the refractive index measured below the gap by 3% on average."}, "notes": ["If p, d or f levels of I form a band edge, spin–orbit coupling mixes them, which can brighten a weak or forbidden transition, though not one that parity forbids, and can shrink the spread between polarisations. The 4f electrons of Ho are held in the core, so every transition from or to them is missing, and the real crystal can absorb light below these onsets.", "The remaining notes are on the crystal's structure and ground state.", "Ho is calculated as trivalent, with its 4f electrons held in the core, so their moment and levels are left out. Its PAW file is pslibrary's, regenerated with an added f projector that was set by agreement with VASP.", "The gap in r²SCAN is usually too narrow, but the 4f levels that are left out, above all Pr's and Tb's, can really lie inside a wide gap, and make the real one narrower still.", "The ground state's values with spin–orbit coupling are our DFT code's without it, plus the changes that VASP finds in r²SCAN, since our DFT code can't add it with our PAW files that hold 4f electrons in the core."], "values": {"refractive_index_at_long_wavelengths": 1.78, "electronic_permittivity": 3.15, "refractive_index_at_589_nm": 1.8, "refractive_index_at_589_nm_by_polarisation": {"across c": 1.82, "along c": 1.75}, "birefringence_at_long_wavelengths": 0.069, "birefringence_at_589_nm": 0.073, "abbe_number": 46, "onset_of_direct_absorption_at_1_per_μm_eV": 5.09, "onset_above_band_gap_eV": 0.56, "onset_of_direct_absorption_at_10_per_μm_eV": 5.53, "direct_absorption_at_589_nm_per_μm": 0, "efficiency_of_an_ideal_solar_cell_0.5_μm_thick_by_direct_absorption_percent": 0.0}, "structure": {"cell": {"a": 5.584, "c": 10.147}, "sites": [["Sr", "2b", 0, 0, 0], ["Ho", "2c", "1/3", "2/3", 0.25], ["I", "2d", "2/3", "1/3", 0.25], ["O", "12i", 0.0485, 0.3962, 0.6446]], "relaxed_in": "r²SCAN", "starting_structure": "a calculated one from the Alexandria database"}, "ground_state": {"method": "r²SCAN", "program": "our DFT code", "energy_above_hull_meV_per_atom": 0, "magnetic_order_without_4f_moments": "none"}, "notes_on_the_results": {"notes": ["Every transition is moved up by 1.18 eV, which makes the least direct gap 4.65 eV, as in HSE06. The band gap in HSE06 is 4.54 eV, and without phonons nothing is absorbed between the two.", "The transition across r²SCAN's least direct gap, at Γ, is forbidden or nearly so: its Kane energy 2|p|²/m is under 0.01 eV. The first transition at that point whose mean Kane energy is 1 eV or more lies 0.61 eV higher.", "Direct absorption that is under 1 per μm, but can still matter in a thick piece, begins at the least direct gap of 4.65 eV.", "Some polarisation reaches 1 per μm at 5.02 eV, and at 5.16 eV all of them do, a spread of 0.14 eV. By axis, it is first reached at 5.16 eV across c and 5.02 eV along c.", "Up to 12 eV, the mean ε₂, smoothed by 0.1 eV, has peaks of 1.7 at 6.1 eV and 9.8 at 10.8 eV.", "The onsets share the error of HSE06's gap. In our tests on crystals other than halides to which it gave 4 to 6 eV, HSE06 missed 14 measured band gaps by 0.4 eV on average, nearly always too narrow, and 28 edges of absorption by as much, either way."]}, "run_times": {"this_property": ["Our DFT code, HSE06 single point (18 atoms, 32 k-points): 29 s on 16 vCPUs (Intel Xeon).", "Our DFT code, r²SCAN single point with independent-particle optics (18 atoms, 75 k-points, 152 bands, k·p interpolation between the k-points): 1.7 min on 4 vCPUs (Intel Xeon).", "Our DFT code, r²SCAN single point with independent-particle optics (18 atoms, 75 k-points, 1 k-point for the optics, 50 empty bands): 20 s on 4 vCPUs (Intel Xeon).", "Together these used 16 vCPU-minutes."]}}